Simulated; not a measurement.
{"formula": "AgNiCl2F3", "space_group": "C2/c", "property": "electric field gradients and quadrupole couplings", "method": {"name": "r²SCAN+U (U = 2.4 eV on Ni)", "program": "our DFT code", "known_error": "In our tests on 74 crystals, none a known magnet or with a U, 83 quadrupole couplings lay typically 10% from the measured ones, but small ones can be far off, and in four salts with nearly degenerate d orbitals Fe's Mössbauer splittings were mostly 1.6 to 3 times too large."}, "notes": ["The gradients are for atoms at rest. Vzz is the tensor's principal value of largest size. A coupling is the size of eQVzz/h, for the isotope's tabulated quadrupole moment Q (Stone, IAEA, INDC(NDS)-0833, 2021). A site's number counts its element's sites in the structure's order.", "The gradient at Ni is less sure than the known error says. In our repeats of gradients over 0.3 × 10²¹ V/m² that passed our other checks, our DFT code's and VASP's sizes differed by over a quarter at 17 of 48 sites of Ni and 12 of 44 of Ir, against 4% of all others.", "The gradients are those of the magnetic state, whose order, uneven filling of the orbitals or slight distortion can give a site a gradient or an asymmetry that the structure's symmetry forbids. Where it makes a site's atoms differ, the largest is given. An NQR line leaves out the hyperfine field of that order, which would split it.", "The remaining notes are on the crystal's structure and ground state.", "In our tests on five chlorides and bromides, the gap in r²SCAN with a U was up to 1.5 eV too narrow. We have tested no fluoride, whose gap may be several eV too narrow.", "r²SCAN+U can choose the wrong magnetic order, or give one to a crystal that really has none."], "caution": "Some of these results are doubtful; see the notes after them.", "structure": {"cell": {"a": 8.414, "b": 7.554, "c": 7.619, "beta": 103.27}, "sites": [["Ag", "4a", 0, 0, 0], ["Ni", "4b", 0, 0.5, 0], ["Cl", "8f", 0.2135, 0.0676, 0.3656], ["F", "4e", 0, 0.4463, 0.25], ["F", "8f", 0.0457, 0.2505, 0.9548]], "relaxed_in": "r²SCAN+U (U = 2.4 eV on Ni)", "starting_structure": "a calculated one, made by putting other elements into a structure from the Materials Project or the Crystallography Open Database and relaxing it with the learned potential PET-OMat"}, "values": {"sites": {"Ag": {"Vzz_1e21_V_per_m2": -16.6, "asymmetry": 0.2}, "Ni": {"Vzz_1e21_V_per_m2": -5.62, "asymmetry": 0.89, "isotope": "61Ni", "quadrupole_coupling_size_MHz": 22.0, "highest_NQR_line_MHz": 12.4}, "Cl": {"Vzz_1e21_V_per_m2": 25.5, "asymmetry": 0.52, "Vzz_axis": "towards a neighbouring Ag", "isotope": "35Cl", "quadrupole_coupling_size_MHz": 50.3, "highest_NQR_line_MHz": 26.3}, "F1": {"Vzz_1e21_V_per_m2": 13.8, "asymmetry": 0.07}, "F2": {"Vzz_1e21_V_per_m2": 22.1, "asymmetry": 0.15}}}, "ground_state": {"method": "r²SCAN+U", "program": "our DFT code", "energy_above_hull_meV_per_atom": 153, "magnetic_order": "antiferromagnetic"}, "notes_on_the_results": {"notes": ["By Löwdin's projections, Cl's p orbital along the axis of Vzz holds 1.53 electrons, and the two across it 1.93 each on average. These counts move charge from anions to cations, so they compare only between sites with like neighbours, and to about 0.03 electron. In our tests such counts followed large changes of a gradient, but not always those of about 10%.", "Where the asymmetry is near 1, Vzz's sign and axis say little.", "The remaining notes are on the crystal's structure and ground state.", "The electrons with a U may settle in several states, and this is the lowest that a search found in this cell."]}, "run_times": {"this_property": ["Our DFT code, r²SCAN+U single point with electric field gradients (28 atoms, 96 k-points, spin-polarised): 66 s on 16 vCPUs (Intel Xeon).", "Our DFT code, r²SCAN+U single point (28 atoms, 96 k-points, spin-polarised): 74 s on 16 vCPUs (Intel Xeon).", "Together these used 37 vCPU-minutes."]}}